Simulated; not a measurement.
{"material": "amorphous SiO₂/largely crystalline HfO₂ with an oxide layer of Ti, at 10.9×10¹⁴ cations/cm²", "family": "thinner and thicker dipole layers between amorphous silica and largely crystalline hafnia", "design": {"dopant": "Ti", "codopant": null, "share": 50, "cations": 12}, "added_cations_1e14_per_cm2": {"Ti": 10.88}, "method": "Learned potentials made this structure. NEP89 quenched the two films, and PET-MAD relaxed them, and then, with every mass set to 25 u, melted the middle of the stack at 5000 K, held it at 3200 K for 4.5 ps, cooled it to 1400 K in 9 ps and then to 100 K, and relaxed it. r²SCAN at 500 eV (PAW, Γ point, dipole correction) then relaxed it for up to 12 steps, towards 0.12 eV/Å. Atoms tagged 0 stayed where the potentials put them, and those tagged 2 moved as one body. The undoped stacks' and crystalline oxides' values were calculated beforehand in the DFT code, with the same PAW files. A threshold shift is the vacuum step of a blank, which is the same stack with a layer of HfO₂, less this stack's. The blank's layer has as many cations as this one. What HSE06 adds to the blank is taken from a blank with eight. No cell was tested for whether bonds still join the silica to the hafnia.", "check_against_measurements": "At this dose the method failed its check. With La, Al and Y, mean shifts from the blank were 0.37 V off, where predicting no shift gives 0.29, though the three came out in the measured order. From the stack with no layer, which wasn't the check's zero, they were 0.20 V off. The measured values were interpolated or scaled from other doses, and the other elements and quantities are unchecked at this one. Measured with Ti alone, in other stacks: about +0.25 V for 1 nm of its oxide (Maeng et al., Applied Physics Letters 96, 082905, 2010).", "limits": "There is no silicon channel, gate metal or fixed charge, and the layer was put at the interface by hand. The potentials have no explicit long-range electrostatics. PET-MAD's energies favour large dipoles more than r²SCAN's do, so it probably exaggerates differences between layers. The slab's free faces can set its gap. The melt's height is fixed by an assumed volume for each oxide, which the added thickness mostly repeats.", "note": "This is one small glass. Its step scatters from glass to glass by 0.6 to 1.2 V, depending on the layer, so only the mean of many is a prediction. A state's shares are as the DFT code divides it among the atoms, and another division would give other shares.", "zero_of_the_shifts": "The blank only adds HfO₂ to HfO₂, which should shift nothing, yet its vacuum step lies 0.41 ± 0.05 V from that of the stack with no layer, for an unknown cause. So the zero of these shifts is unsure by about that much, and those from the blank were mostly more negative than the measured ones. This layer's mean shift is negative from the blank and positive from the stack with no layer, so the calculation doesn't show which way it moves a threshold.", "threshold_shift_of_all_cells_V": {"mean": -0.198, "standard_error": 0.073, "cells": 126, "mean_from_the_stack_with_no_layer": 0.211}, "r2SCAN": {"vacuum_step_hafnia_less_silica_eV": -1.518, "slab_gap_eV": 3.256, "highest_filled_state_shares": {"O": 0.95, "Si": 0.0, "Hf": 0.04, "Ti": 0.0}, "lowest_empty_state_shares": {"O": 0.2, "Si": 0.0, "Hf": 0.05, "Ti": 0.75}, "threshold_shift_V": -0.464, "largest_force_left_eV_per_angstrom": 0.098, "dopants": {"Ti": {"effective_coordination_number": 4.49, "oxygen_bond_angstrom": 1.872, "share_of_its_oxygens_on_Si": 0.17, "share_of_its_oxygens_on_Hf": 0.64}}, "Si_O_Si_bridges": 45, "oxygens_on_one_Si": 6, "O_O_bonds": 0}, "structure_from_the_learned_potentials": {"cell_angstrom": [10.5, 10.5, 30.0], "elements": "O O O O Si O Si O O O O O Si O O Si Si Si O Si Si O O O Si O Si O O Si O O O Si O O O O O Si Si O O Si O O O O O Si Si O O O O O O Si Si O Si O O O Si Si O O Si O O Si O O Hf Hf O O O O O O O O O Hf Hf O Hf O Hf Hf Hf Hf O O Hf O Hf O O O O O O O O Hf Hf O Hf Hf Hf O O O Hf O O O O O O Hf O Hf O O O O O O Hf Hf O O O Hf O O O O Hf Hf Ti O O Ti O Ti O Ti O Ti O O Ti Ti O O O Ti O O O Ti O O O O O O O O O O Ti O Ti Ti", "tags": "101100001101111010111001000011101101111100010001011101000000111001010010112112121122211212111222212212111212222211222221211211111212212111122212111111111111111111111111111111111111", "positions_angstrom": [[8.864, 8.792, 11.514], [8.443, 6.073, 7.768], [6.109, 4.209, 11.973], [6.219, 7.354, 15.339], [9.724, 2.888, 8.25], [2.887, 0.908, 7.954], [4.263, 3.494, 6.922], [10.034, 6.24, 5.758], [0.584, 9.249, 10.168], [5.412, 7.711, 12.949], [4.219, 4.968, 6.255], [9.022, 6.389, 10.308], [3.57, 1.724, 9.148], [4.589, 5.395, 10.236], [2.605, 1.483, 10.434], [7.697, 0.242, 5.779], [2.321, 2.331, 11.797], [8.454, 5.959, 6.135], [4.232, 8.02, 10.376], [4.573, 4.606, 11.646], [5.414, 8.353, 11.472], [3.634, 6.554, 8.117], [2.22, 6.694, 5.952], [6.751, 3.182, 15.889], [1.938, 1.7, 6.868], [7.77, 4.581, 5.545], [6.352, 8.117, 6.039], [4.83, 7.526, 5.895], [7.526, 4.281, 9.735], [6.01, 0.53, 10.518], [9.866, 3.844, 15.03], [3.028, 2.708, 6.166], [8.908, 8.715, 8.787], [8.716, 5.299, 9.171], [8.655, 2.882, 7.062], [9.464, 1.988, 9.587], [6.702, 7.668, 10.714], [6.668, 1.906, 11.021], [2.44, 1.655, 13.264], [9.879, 2.198, 11.166], [7.491, 9.409, 8.422], [9.236, 10.458, 5.336], [0.541, 7.594, 7.853], [10.235, 9.607, 11.538], [6.641, 9.567, 5.307], [3.904, 3.24, 8.514], [10.012, 4.357, 8.884], [7.066, 10.112, 9.769], [6.643, 8.289, 7.622], [3.637, 6.63, 9.775], [7.259, 3.412, 11.115], [2.776, 7.676, 13.304], [7.672, 0.173, 7.414], [5.823, 5.489, 17.457], [0.144, 10.117, 7.621], [0.609, 8.67, 5.452], [5.844, 3.1, 6.751], [0.024, 8.908, 8.701], [0.727, 7.261, 6.253], [7.322, 1.73, 5.227], [8.177, 7.36, 11.283], [6.794, 10.353, 16.483], [2.269, 6.443, 10.768], [1.306, 0.767, 5.696], [0.179, 10.134, 5.99], [2.31, 6.345, 12.418], [0.671, 2.4, 7.668], [8.071, 6.625, 12.714], [3.73, 6.478, 6.519], [7.495, 7.1, 5.493], [5.435, 9.995, 11.634], [7.357, 3.101, 6.134], [10.447, 5.44, 21.112], [0.273, 0.011, 18.947], [7.511, 7.178, 24.345], [0.947, 3.749, 20.62], [0.865, 7.455, 15.424], [8.659, 1.928, 24.773], [4.95, 5.063, 14.852], [8.985, 3.68, 22.96], [7.741, 8.873, 20.736], [3.146, 4.996, 17.805], [3.409, 5.425, 24.77], [1.011, 3.676, 22.767], [0.972, 8.928, 24.725], [1.207, 0.044, 20.702], [6.042, 7.412, 17.375], [8.66, 8.926, 24.773], [6.621, 3.78, 20.586], [6.26, 3.68, 22.76], [1.179, 7.108, 20.556], [2.028, 6.921, 17.183], [1.722, 3.481, 17.482], [7.512, 3.678, 24.346], [3.415, 8.932, 24.769], [6.219, 8.93, 24.714], [4.851, 8.93, 23.239], [4.696, 9.01, 17.533], [10.103, 8.929, 23.251], [3.414, 1.929, 24.769], [2.062, 9.019, 17.533], [3.73, 3.678, 22.952], [5.15, 9.011, 21.113], [2.81, 7.16, 19.097], [0.146, 1.886, 21.076], [3.735, 7.179, 22.96], [0.954, 5.212, 16.574], [4.85, 1.93, 23.239], [7.514, 0.177, 24.346], [0.97, 1.93, 24.727], [10.102, 1.93, 23.252], [2.264, 3.677, 24.35], [6.754, 0.24, 20.655], [10.337, 8.926, 21.029], [8.984, 7.182, 22.954], [6.214, 5.429, 24.717], [2.264, 7.178, 24.35], [6.261, 7.177, 22.758], [1.013, 7.181, 22.766], [4.647, 2.056, 17.62], [3.734, 0.181, 22.953], [2.35, 8.814, 20.891], [7.618, 5.493, 20.621], [2.269, 0.178, 24.351], [9.005, 1.733, 17.121], [9.203, 8.94, 19.15], [3.039, 3.174, 15.789], [8.229, 0.296, 19.185], [5.122, 1.901, 21.071], [0.967, 5.433, 24.718], [9.692, 9.515, 16.922], [8.657, 5.431, 24.769], [4.848, 5.428, 23.241], [6.64, 7.164, 20.711], [6.218, 1.931, 24.713], [4.923, 3.824, 19.389], [4.121, 0.561, 15.546], [5.034, 3.961, 16.53], [2.97, 0.438, 19.735], [8.987, 0.178, 22.96], [1.013, 0.178, 22.77], [6.262, 0.178, 22.76], [3.889, 9.034, 19.546], [10.098, 5.432, 23.245], [1.487, 8.669, 14.267], [7.66, 3.344, 18.801], [1.526, 10.247, 15.165], [4.16, 1.973, 19.452], [5.088, 5.518, 21.158], [7.802, 7.36, 14.347], [0.178, 7.433, 18.856], [8.456, 10.364, 15.774], [0.804, 2.893, 11.551], [2.64, 1.456, 15.125], [0.527, 9.045, 12.818], [2.425, 5.286, 20.603], [8.488, 2.748, 15.691], [0.896, 10.267, 17.165], [5.386, 0.26, 19.12], [3.551, 7.127, 15.897], [7.748, 2.042, 20.875], [0.06, 5.507, 14.915], [5.171, 7.175, 19.298], [1.508, 1.544, 16.835], [3.784, 5.592, 12.716], [3.968, 5.515, 19.588], [7.668, 7.799, 18.383], [8.375, 9.04, 14.523], [8.968, 6.336, 15.24], [1.067, 5.694, 13.232], [2.465, 2.911, 19.371], [4.942, 0.968, 9.421], [8.72, 3.172, 11.807], [3.555, 3.377, 11.647], [0.02, 3.395, 18.803], [8.575, 1.277, 14.639], [5.17, 0.254, 17.072], [9.945, 0.679, 11.726], [8.882, 2.149, 19.033], [4.551, 6.718, 14.397]]}, "structure_after_r2SCAN": {"cell_angstrom": [10.5, 10.5, 30.0], "elements": "O O O O Si O Si O O O O O Si O O Si Si Si O Si Si O O O Si O Si O O Si O O O Si O O O O O Si Si O O Si O O O O O Si Si O O O O O O Si Si O Si O O O Si Si O O Si O O Si O O Hf Hf O O O O O O O O O Hf Hf O Hf O Hf Hf Hf Hf O O Hf O Hf O O O O O O O O Hf Hf O Hf Hf Hf O O O Hf O O O O O O Hf O Hf O O O O O O Hf Hf O O O Hf O O O O Hf Hf Ti O O Ti O Ti O Ti O Ti O O Ti Ti O O O Ti O O O Ti O O O O O O O O O O Ti O Ti Ti", "tags": "101100001101111010111001000011101101111100010001011101000000111001010010112112121122211212111222212212111212222211222221211211111212212111122212111111111111111111111111111111111111", "positions_angstrom": [[8.994, 8.802, 11.558], [8.443, 6.073, 7.768], [6.153, 4.255, 12.005], [6.546, 7.67, 15.197], [9.724, 2.888, 8.25], [2.887, 0.908, 7.954], [4.263, 3.494, 6.922], [10.034, 6.24, 5.758], [0.632, 9.282, 10.139], [5.602, 7.84, 12.806], [4.219, 4.968, 6.255], [9.138, 6.428, 10.273], [3.626, 1.718, 9.117], [4.773, 5.548, 10.223], [2.756, 1.509, 10.466], [7.697, 0.242, 5.779], [2.403, 2.492, 11.707], [8.454, 5.959, 6.135], [4.368, 8.139, 10.247], [4.661, 4.734, 11.611], [5.546, 8.47, 11.337], [3.634, 6.554, 8.117], [2.22, 6.694, 5.952], [7.163, 3.468, 15.713], [1.938, 1.7, 6.868], [7.77, 4.581, 5.545], [6.352, 8.117, 6.039], [4.83, 7.526, 5.895], [7.55, 4.361, 9.762], [6.068, 0.615, 10.446], [10.224, 4.108, 14.859], [3.028, 2.708, 6.166], [8.911, 8.712, 8.792], [8.753, 5.331, 9.168], [8.655, 2.882, 7.062], [9.453, 1.999, 9.583], [6.84, 7.759, 10.605], [6.661, 2.0, 10.973], [2.647, 1.93, 13.196], [9.913, 2.232, 11.144], [7.491, 9.409, 8.422], [9.236, 10.458, 5.336], [0.541, 7.594, 7.853], [10.339, 9.663, 11.529], [6.641, 9.567, 5.307], [3.904, 3.24, 8.514], [10.012, 4.357, 8.884], [7.16, 10.188, 9.763], [6.643, 8.289, 7.622], [3.761, 6.721, 9.732], [7.297, 3.476, 11.124], [3.011, 7.91, 13.104], [7.672, 0.173, 7.414], [6.216, 5.857, 17.329], [0.144, 10.117, 7.621], [0.609, 8.67, 5.452], [5.844, 3.1, 6.751], [0.024, 8.908, 8.701], [0.727, 7.261, 6.253], [7.322, 1.73, 5.227], [8.283, 7.399, 11.233], [7.291, 10.528, 16.309], [2.421, 6.552, 10.722], [1.306, 0.767, 5.696], [0.179, 10.134, 5.99], [2.506, 6.536, 12.361], [0.671, 2.4, 7.668], [8.153, 6.646, 12.658], [3.73, 6.478, 6.519], [7.495, 7.1, 5.493], [5.489, 10.096, 11.566], [7.357, 3.101, 6.134], [11.133, 5.761, 20.9], [0.82, 0.338, 18.763], [8.254, 7.493, 24.125], [1.589, 4.045, 20.41], [1.142, 7.734, 15.355], [9.402, 2.243, 24.553], [5.336, 5.333, 14.774], [9.728, 3.994, 22.74], [8.418, 9.203, 20.584], [3.593, 5.301, 17.599], [4.152, 5.74, 24.55], [1.754, 3.99, 22.547], [1.715, 9.242, 24.505], [1.832, 0.36, 20.478], [6.621, 7.743, 17.234], [9.403, 9.241, 24.553], [7.219, 4.104, 20.331], [7.003, 3.995, 22.54], [1.842, 7.416, 20.356], [2.389, 7.22, 17.07], [2.198, 3.772, 17.283], [8.254, 3.993, 24.126], [4.158, 9.247, 24.549], [6.962, 9.244, 24.494], [5.594, 9.245, 23.02], [5.197, 9.258, 17.338], [10.846, 9.244, 23.031], [4.157, 2.244, 24.549], [2.55, 9.332, 17.334], [4.473, 3.993, 22.732], [5.847, 9.361, 20.902], [3.423, 7.486, 18.872], [0.886, 2.185, 20.922], [4.478, 7.494, 22.74], [1.337, 5.469, 16.446], [5.593, 2.245, 23.019], [8.257, 0.492, 24.126], [1.713, 2.245, 24.508], [10.845, 2.244, 23.032], [3.007, 3.992, 24.13], [7.372, 0.545, 20.42], [11.013, 9.218, 20.81], [9.726, 7.496, 22.735], [6.957, 5.744, 24.497], [3.007, 7.493, 24.13], [7.004, 7.492, 22.538], [1.756, 7.496, 22.546], [5.165, 2.283, 17.395], [4.477, 0.496, 22.733], [3.01, 9.127, 20.696], [8.28, 5.776, 20.392], [3.012, 0.493, 24.131], [9.46, 2.014, 16.863], [9.799, 9.259, 18.978], [3.531, 3.423, 15.652], [8.777, 0.576, 18.934], [5.8, 2.223, 20.823], [1.71, 5.748, 24.498], [10.162, 9.792, 16.764], [9.4, 5.746, 24.549], [5.591, 5.743, 23.022], [7.336, 7.467, 20.472], [6.961, 2.246, 24.493], [5.475, 4.105, 19.097], [4.574, 0.796, 15.34], [5.483, 4.247, 16.432], [3.58, 0.75, 19.529], [9.73, 0.493, 22.74], [1.756, 0.492, 22.55], [7.005, 0.492, 22.54], [4.526, 9.346, 19.381], [10.841, 5.746, 23.025], [1.807, 8.884, 14.162], [8.134, 3.675, 18.504], [1.928, 10.505, 14.992], [4.756, 2.263, 19.223], [5.767, 5.786, 20.9], [8.113, 7.557, 14.228], [0.803, 7.708, 18.64], [8.932, 10.584, 15.553], [0.852, 2.932, 11.458], [3.073, 1.713, 14.99], [0.723, 9.196, 12.782], [3.091, 5.588, 20.364], [8.874, 2.977, 15.435], [1.37, 10.551, 16.958], [5.974, 0.539, 18.886], [3.791, 7.475, 15.654], [8.419, 2.384, 20.577], [0.348, 5.793, 14.865], [5.774, 7.53, 19.152], [1.949, 1.841, 16.626], [3.926, 5.716, 12.72], [4.6, 5.855, 19.311], [8.242, 8.048, 18.308], [8.784, 9.223, 14.377], [9.224, 6.579, 15.219], [1.244, 5.958, 13.179], [3.022, 3.195, 19.125], [5.024, 0.978, 9.296], [8.757, 3.197, 11.802], [3.528, 3.624, 11.46], [0.526, 3.651, 18.656], [8.936, 1.49, 14.406], [5.652, 0.486, 16.832], [9.997, 0.721, 11.707], [9.376, 2.485, 18.761], [4.848, 6.947, 14.285]]}, "run_times": ["melt and quench of 2 cells with the learned potential PET-MAD, 64 runs (180 atoms): 2,387 to 5,662 s each on 4 vCPUs (AMD EPYC, Intel Xeon).", "r²SCAN relaxation, 128 runs (180 atoms): 97 to 650 s each on 16 vCPUs (AMD EPYC, Intel Xeon).", "HSE06 single point, 4 runs (180 atoms): 464 to 600 s each on 16 vCPUs (AMD EPYC)."]}